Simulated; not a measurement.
{"formula": "Zn2NiF6", "space_group": "C2/m", "property": "band gap", "method": {"name": "HSE06, without phonons or spin–orbit coupling", "program": "dft", "known_error": "In our tests on 44 magnetic insulators of 3d metals, HSE06 missed the measured gap, mostly an edge of absorption, by 0.7 eV on average, and was usually too wide."}, "notes": ["Whether the gap is direct is judged in the zone of the magnetic cell, which is twice as large as the crystal's primitive cell and folds its bands.", "Excitations within a partly filled d shell can absorb light far below this gap.", "The remaining notes are on the crystal's structure and ground state.", "r²SCAN+U can choose the wrong magnetic order, or give one to a crystal that really has none."], "structure": {"cell": {"a": 10.172, "b": 3.637, "c": 6.538, "beta": 116.48}, "sites": [["Zn", "4i", 0.1759, 0, 0.6377], ["Ni", "2a", 0, 0, 0], ["F", "4i", 0.0062, 0, 0.7067], ["F", "4i", 0.297, 0, 0.4146], ["F", "4i", 0.3652, 0, 0.9208]], "relaxed_in": "r²SCAN+U (U = 2.4 eV on Ni)", "starting_structure": "a calculated one from the Alexandria database"}, "values": {"band_gap_eV": 5.93, "gap_type": "indirect, but nearly direct", "least_direct_gap_eV": 5.95, "sizes_of_the_largest_moments_within_atomic_spheres_μB": {"Ni": 1.76}}, "ground_state": {"method": "r²SCAN+U", "program": "dft", "energy_above_hull_meV_per_atom": 105, "band_gap_eV": 4.35, "magnetic_order": "antiferromagnetic"}, "run_times": {"this_property": ["HSE06 single point with band energies (18 atoms, 36 k-points, bands at 10 k-points, spin-polarised): 43 s on 16 vCPUs (AMD EPYC)."]}}